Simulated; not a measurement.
{"compound": "Hf(C14H18Si2)(NEt2)2", "formula": "C22H38HfN2Si2", "g_per_mol": 565.2, "ligands_with_charges_guessed_from_their_bond_lengths": {"C14H18Si2": "C[Si]1(C)c2ccc[c-]2[Si](C)(C)c2ccc[c-]21, bound by 10 C in the start", "NEt2": "CC[N-]CC, bound by 1 N in the start"}, "crystal": "This packing is hypothetical. The start is the measured structure of Zr(C14H18Si2)(NEt2)2 (at 243 K, Peckham et al., 2001, doi:10.1021/om001023p; COD 4077258), with its Zr replaced by Hf. A real crystal of the compound, if there is one, may pack or join in another way, which would probably make it less volatile. As it's used here, it's in P2_1/c and is made of molecules, with 4 C22H38HfN2Si2 in a primitive cell.", "method": "Plane-wave PAW DFT in VASP 6.6.1, at 520 eV, without spin–orbit coupling. rev-vdW-DF2 relaxed the crystal, with its cell and in its starting symmetry unless a mode at Γ proved clearly unstable, and the free molecule. r²SCAN-D4, r²SCAN+rVV10 and, in all but the dearest crystals, PBE0-D4 are single points on those structures. The compound is taken to stay this crystal and to evaporate whole: melting, other crystal forms, the loss of a ligand and decomposition weren't calculated, so a value doesn't show that it can be sublimed. Each molecule is in a cube that keeps it over 9 Å from its images, with a dipole correction. The crystal's k-mesh is 2×2×1 for its energies, in a primitive cell of 7.8×9.1×32.2 Å, and repeats over at least 10.5 Å for its relaxation. PBE0's exact exchange is cut off at 7 Å in both phases. No larger or smaller molecule was tried in the vapour. Its vibrations weren't calculated, so it has no vapour pressure, and the crystal's stability is untested.", "known_errors": ["In a check against measurements, rev-vdW-DF2 met our marks for enthalpies and temperatures, but missed our mark for changes between like compounds. They're mostly halides, carbonyls, cyclopentadienyls and β-diketonates, with no amide or alkoxide. Some vibrations, single points and gases' shapes were redone after its first scores.", "On 69 measured crystals the enthalpy's mean error was 13% in rev-vdW-DF2, 13% in r²SCAN-D4, 19% in r²SCAN+rVV10 and 11% in PBE0-D4, with biases of +8%, +3%, +17% and +3%. Part of that is the measurements', as two of one compound differ by 13% on average, in the 39 that have several. In rev-vdW-DF2 the change between 92 like pairs was off by 14 kJ/mol (81% of its mean size), with the right sign in 40 of the 53 changes of 10 kJ/mol or more.", "On 29, the kelvins at which a measured pressure is reached were off by 8%, 12%, 8% and 12%, in that order of methods, and the pressures by a mean 1.0, 1.6, 1.0 and 1.7 powers of ten. For the 16 metal-organics, hypothetical packings included, log10 of the calculated pressure over the measured one averaged +1.2, +1.9, +0.1 and +2.4, and 9 M(acac)3's entropies of sublimation were 12 to 20% too high, which r²SCAN+rVV10's high enthalpies offset.", "Hypothetical packings were off by 24% in 25 enthalpies and 15% in 6 temperatures, in rev-vdW-DF2. The worst temperature, ZrBr4's, was off by -44%.", "A second DFT program, our DFT code, repeated 44 early crystals' static energies on the same structures. It differed by a mean 1.5% in r²SCAN+rVV10, but was always lower in rev-vdW-DF2: by 4 to 7% for compounds with carbon, and by up to 18% for halides.", "In small crystals, 680 eV (six tested) or finer grids (five) moved the static energies by 0.6% at most. Another 3 Å on the least vacuum and the mesh's least repeat (eleven) moved them by up to 0.3%, or 2% in SbI3. A larger cell for the vibrations moved six crystals' entropies by up to 1.6%, and their lowest optical modes by up to 7%, but in 39 whose first cell had forces of over 0.04 eV/Å it moved the entropy by up to 6%, and in 17 of those a low mode by 10 to 58%. ", "For a random 30 early molecules of over 35 atoms, a longer search of the gas's shapes, from another seed, gained at most 0.6 kJ/mol (0.3% of the static energy). "], "spin": {"net_unpaired_electrons": "0", "about": "No other spin of the crystal's own molecule was calculated."}, "sublimation": [{"change": "Hf(C14H18Si2)(NEt2)2, crystal → Hf(C14H18Si2)(NEt2)2, gas", "static_energy_kJ_per_mol": {"rev-vdW-DF2": 147.6, "r²SCAN-D4": 125.0, "r²SCAN+rVV10": 149.6, "PBE0-D4": 119.3, "range": "30.3 kJ/mol, 22% of their mean size"}, "enthalpy_at_298_K_kJ_per_mol_guessed_as_2RT_less": {"rev-vdW-DF2": 142.6, "r²SCAN-D4": 120.1, "r²SCAN+rVV10": 144.6, "PBE0-D4": 114.4, "range": "30.2 kJ/mol, 23% of their mean size"}}], "parts_of_the_first_static_energy_kJ_per_mol": {"parting_the_rigid_molecules_in_rev-vdW-DF2": 155.3, "their_relaxing_in_the_gas_in_rev-vdW-DF2": -7.7, "the_D4_term_of_r²SCAN-D4": 92.0, "the_D4_term_of_PBE0-D4": 146.2}, "in_rev-vdW-DF2": {"mean_bonds_Å": {"relaxed_crystal": {"Hf–N": 2.099, "Hf–C": 2.565}, "gas": {"Hf–N": 2.096, "Hf–C": 2.563}}, "crystal": {"density_g_per_cm3": 1.646, "short_contacts_between_molecules_Å": {"C···H": 2.66, "H···H": 2.11, "Si···H": 3.19}, "space_group": "P2_1/c", "hall_symbol": "-P 2ybc", "cell_Å_and_degrees": [7.844, 9.06, 32.165, 90.0, 93.764, 90.0], "fractional_sites": "Hf 0.1214 0.1808 0.8833; Si 0.8555 0.4248 0.8408; Si 0.9064 0.0722 0.7977; N 0.2125 0.3044 0.9353; N 0.2692 0.9897 0.8938; C 0.1237 0.2681 0.0083; C 0.4755 0.4680 0.9357; C 0.3297 0.9017 0.9677; C 0.4484 0.8274 0.8491; C 0.1347 0.3715 0.9708; C 0.4001 0.3132 0.9415; C 0.2303 0.8798 0.9256; C 0.4392 0.9587 0.8790; C 0.8989 0.5808 0.8783; C 0.6979 0.4888 0.7981; C 0.7322 0.0985 0.7555; C 0.9965 0.8818 0.7934; C 0.3479 0.2864 0.8349; C 0.8625 0.0825 0.9238; C 0.2274 0.3990 0.8415; C 0.8257 0.2319 0.9135; C 0.2605 0.1718 0.8119; C 0.8686 0.0040 0.8858; C 0.0642 0.3545 0.8236; C 0.8105 0.2488 0.8694; C 0.0854 0.2105 0.8046; C 0.8380 0.1034 0.8519; H 0.0617 0.3235 0.0338; H 0.2515 0.2319 0.0206; H 0.0487 0.1691 0.9993; H 0.6087 0.4737 0.9490; H 0.4036 0.5535 0.9515; H 0.4756 0.4980 0.9025; H 0.2927 0.8172 0.9902; H 0.3025 0.0115 0.9804; H 0.4688 0.8932 0.9654; H 0.5816 0.8107 0.8409; H 0.3691 0.8450 0.8199; H 0.4056 0.7239 0.8631; H 0.0058 0.4124 0.9615; H 0.2072 0.4716 0.9814; H 0.4591 0.2353 0.9203; H 0.4409 0.2733 0.9733; H 0.2548 0.7664 0.9141; H 0.0936 0.8828 0.9309; H 0.5313 0.9383 0.9060; H 0.4892 0.0569 0.8639; H 0.7815 0.6201 0.8918; H 0.9540 0.6737 0.8616; H 0.9922 0.5487 0.9038; H 0.6597 0.4025 0.7753; H 0.7554 0.5799 0.7810; H 0.5809 0.5314 0.8110; H 0.6442 0.1894 0.7614; H 0.6561 0.9958 0.7533; H 0.7843 0.1158 0.7249; H 0.8926 0.7996 0.7913; H 0.0849 0.8560 0.8205; H 0.0652 0.8707 0.7648; H 0.4832 0.2875 0.8452; H 0.8784 0.0363 0.9550; H 0.2526 0.5011 0.8586; H 0.8112 0.3199 0.9360; H 0.3181 0.0690 0.8023; H 0.8948 0.8867 0.8830"}, "gas": {"Hf(C14H18Si2)(NEt2)2": {"search": "The learned potential OrbMol-v2 relaxed 40 shaken starts, with any groups turned, and no other isomer tried. DFT relaxed the shape that it has in the crystal's start, and the potential's lowest. The second ended lower, by 1.1 kJ/mol.", "ligand_atoms_at_bonding_distance": "Hf has 10 C and 2 N", "dipole_D": 0.32, "structure_Å": "Hf -0.014 -0.218 0.275; Si 1.807 1.445 -1.879; Si -1.672 1.656 -1.846; N 1.522 -1.179 1.320; N -1.635 -1.020 1.342; C 2.693 -0.398 3.404; C 2.184 -3.588 0.810; C -1.175 -1.307 3.805; C -3.864 -2.009 0.667; C 2.788 -0.755 1.915; C 1.277 -2.609 1.567; C -1.968 -0.582 2.710; C -2.395 -2.242 1.040; C 3.541 0.859 -1.467; C 1.930 2.707 -3.266; C -1.691 2.827 -3.317; C -3.437 1.402 -1.263; C -0.153 -2.118 -1.534; C 0.116 1.909 1.824; C 1.027 -1.377 -1.778; C 1.265 1.922 0.994; C -1.258 -1.251 -1.760; C -1.017 2.037 0.984; C 0.677 -0.039 -2.127; C 0.865 2.039 -0.367; C -0.778 0.034 -2.126; C -0.588 2.113 -0.375; H 3.684 -0.118 3.800; H 2.325 -1.248 3.999; H 2.006 0.447 3.562; H 3.249 -3.434 1.040; H 2.057 -3.496 -0.278; H 1.936 -4.624 1.094; H -1.322 -2.397 3.761; H -1.497 -0.965 4.803; H -0.101 -1.103 3.693; H -4.382 -2.973 0.528; H -3.954 -1.435 -0.267; H -4.401 -1.454 1.451; H 3.194 0.107 1.367; H 3.552 -1.549 1.796; H 0.228 -2.837 1.320; H 1.363 -2.820 2.656; H -3.051 -0.725 2.897; H -1.792 0.497 2.815; H -2.364 -2.922 1.917; H -1.907 -2.800 0.227; H 3.544 0.022 -0.754; H 4.140 1.679 -1.037; H 4.052 0.526 -2.385; H 2.051 2.215 -4.244; H 2.818 3.337 -3.093; H 1.059 3.373 -3.318; H -0.817 2.706 -3.970; H -1.741 3.878 -2.992; H -2.588 2.619 -3.923; H -3.916 2.374 -1.061; H -3.478 0.798 -0.345; H -4.035 0.895 -2.037; H -0.203 -3.170 -1.254; H 0.111 1.829 2.910; H 2.043 -1.752 -1.671; H 2.291 1.851 1.346; H -2.306 -1.521 -1.651; H -2.055 2.041 1.314"}}}, "run_times": ["r²SCAN single point on a molecule, to choose its spin, in VASP (65 atoms): 73 s on 16 vCPUs (AMD EPYC).", "rev-vdW-DF2 relaxation of a crystal and its cell in VASP (260 atoms): 5,367 s on 32 vCPUs (AMD EPYC).", "single points on a crystal, up to r²SCAN+rVV10, in VASP (260 atoms): 661 s on 32 vCPUs (AMD EPYC).", "single points on a crystal, up to PBE0, in VASP (260 atoms): 3,980 s on 32 vCPUs (AMD EPYC).", "rev-vdW-DF2 single point on a molecule in its crystal's shape, in VASP (65 atoms): 179 s on 16 vCPUs (AMD EPYC).", "a search of a molecule's shapes, with the learned potential OrbMol-v2 (65 atoms): 830 s on 8 vCPUs (AMD EPYC).", "rev-vdW-DF2 relaxation of a molecule in VASP, 2 runs (65 atoms): 1,115 to 4,243 s each on 16 vCPUs (AMD EPYC).", "single points on a molecule, up to r²SCAN+rVV10, in VASP (65 atoms): 733 s on 16 vCPUs (AMD EPYC).", "single points on a molecule, up to PBE0, in VASP (65 atoms): 252 s on 16 vCPUs (Intel Xeon)."]}